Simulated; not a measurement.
{"formula": "AgPtAsO6", "space_group": "P-31c", "property": "electronic permittivity and Born charges", "method": {"name": "HSE06 perturbation theory, with the ions held, on the structure from r²SCAN, in its magnetic order", "program": "dft", "known_error": "In our tests of HSE06 on 15 magnetic insulators, beside four in which it gave no value or didn't finish, the electronic permittivity was typically 6% from the measured one, and no crystal's mean error was much over 10%, except in two compounds of Eu, whose values were 20 and 51% too high, but no tested crystal had a moment on a 4d or 5d metal."}, "notes": ["HSE06, or a U, can also open a gap in a crystal that is really a metal, and an insulator's response then doesn't apply to it.", "The indices and the reflectance, at normal incidence, hold well below the gap and above the vibrations, and the polarisability is by Clausius and Mossotti's relation. A single permittivity is a mean over directions, and the single index and the reflectance follow from the mean electronic permittivity. The principal indices are listed lowest first, and the birefringence is their spread.", "Tensors have x along a and y in the plane of a and b, and a Born tensor is that of the atom at its site's listed position, with a row for each direction of the field.", "The structure's stability wasn't tested in HSE06.", "The remaining notes are on the crystal's structure and ground state.", "Without a U, r²SCAN can turn an insulating oxide or halide with moments into a metal.", "r²SCAN can give a metal moments that are too large, or that the real one lacks, and can choose the wrong order."], "caution": "Some of these results are doubtful; see the notes after them.", "values": {"electronic_permittivity": 39.4, "refractive_index": 6.28, "principal_refractive_indices": [5.072, 5.072, 8.166], "birefringence": 3.094, "reflectance_below_the_gap": 0.526, "electronic_polarisability_Å3_per_formula_unit": 22.5, "electronic_permittivity_tensor": [[25.7, 0, 0], [0, 25.7, 0], [0, 0, 66.7]], "born_charges_e": [{"site": "Ag", "mean": 6.88, "tensor": [[2.91, 1.68, 0], [-1.68, 2.91, 0], [0, 0, 14.82]]}, {"site": "Pt", "mean": 1.93, "tensor": [[-1.18, 0, 0], [0, -1.18, 0], [0, 0, 8.15]]}, {"site": "As", "mean": 10.82, "tensor": [[4.57, 0, 0], [0, 4.57, 0], [0, 0, 23.32]]}, {"site": "O", "mean": -3.27, "tensor": [[-0.59, 0.93, 2.6], [-2.13, -1.51, -0.86], [-0.36, -2.95, -7.71]]}]}, "structure": {"cell": {"a": 5.041, "c": 9.232}, "sites": [["Ag", "2b", 0, 0, 0], ["Pt", "2c", "1/3", "2/3", 0.25], ["As", "2d", "2/3", "1/3", 0.25], ["O", "12i", 0.0185, 0.379, 0.6369]], "relaxed_in": "r²SCAN", "starting_structure": "a calculated one from the Alexandria database"}, "ground_state": {"method": "r²SCAN", "program": "dft", "energy_above_hull_meV_per_atom": 60, "magnetic_order": "antiferromagnetic"}, "notes_on_the_results": {"notes": ["Those differ slightly, which adds to the error of any difference between the runs, and can by itself fail a check.", "The field's first k-mesh was too coarse, so HSE06's response is from a finer one.", "The crystal has no gap in r²SCAN, and a separate run found one of 0.59 eV in HSE06. That gap is without spin–orbit coupling, which could narrow or close it.", "Where the gap without exact exchange is narrow or closed, as it is here, HSE06's electronic permittivity can be far off."]}, "run_times": {"this_property": ["HSE06 single point (18 atoms, 48 k-points, spin-polarised): 40 s on 16 vCPUs (AMD EPYC).", "HSE06 DFPT permittivity and Born charges with their ground state (18 atoms, 48 k-points, spin-polarised): 29 min on 32 vCPUs (AMD EPYC).", "PBEsol+U single point, 2 runs (18 atoms): 9 s (48 k-points, spin-polarised) and 28 s (600 k-points) on 4 vCPUs (AMD EPYC).", "PBEsol+U single point with band energies (18 atoms, 600 k-points, bands at 144 k-points): 14 s on 16 vCPUs (AMD EPYC).", "HSE06 DFPT permittivity and Born charges with their ground state (18 atoms, 196 k-points, further k-points of its own for the field's response, spin-polarised): 35 min on 32 vCPUs (AMD EPYC).", "Together these used 34 vCPU-hours."]}}